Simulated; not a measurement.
{"material": "amorphous SiO₂/largely crystalline HfO₂ with an oxide layer of 75% Mg and 25% V", "family": "dipole layers between amorphous silica and largely crystalline hafnia", "design": {"dopant": "V", "codopant": "Mg", "share": 75}, "added_cations_1e14_per_cm2": {"Mg": 5.44, "V": 1.81}, "method": "Learned potentials made this structure. NEP89 quenched the two films, and PET-MAD relaxed them, and then, with every mass set to 25 u, melted the middle of the stack at 5000 K, held it at 3200 K for 4.5 ps, cooled it to 1400 K in 9 ps and then to 100 K, and relaxed it. r²SCAN at 500 eV (PAW, Γ point, dipole correction) then relaxed it for up to 12 steps, towards 0.12 eV/Å. Atoms tagged 0 stayed where the potentials put them, and those tagged 2 moved as one body. The undoped stacks' and crystalline oxides' values were calculated beforehand in the DFT code, with the same PAW files. A threshold shift is the vacuum step of a blank, which is the same stack with a layer of HfO₂, less this stack's.", "check_against_measurements": "This method missed its check: for six elements, differences between mean shifts were 0.32 V off, where 0.25 was allowed and predicting no change gives 0.44. That supports a large change's direction, and not its size. The other quantities are unchecked. No measured shift was compared for V.", "limits": "There is no silicon channel, gate metal or fixed charge, and the layer was put at the interface by hand. The potentials have no explicit long-range electrostatics. PET-MAD's energies favour large dipoles more than r²SCAN's do, so it probably exaggerates differences between layers. The slab's free faces can set its gap. The melt's height is fixed by an assumed volume for each oxide, which the added thickness mostly repeats.", "note": "This is one small glass. Its step scatters from glass to glass by 0.6 to 1.2 V, depending on the layer, so only the mean of many is a prediction. A state's shares are as the DFT code divides it among the atoms, and another division would give other shares.", "zero_of_the_shifts": "The blank only adds HfO₂ to HfO₂, which should shift nothing, yet its vacuum step lies 0.26 ± 0.05 V from that of the stack with no layer, for an unknown cause. So the zero of these shifts is unsure by about that much, and those from the blank were mostly more negative than the measured ones.", "threshold_shift_of_all_cells_V": {"mean": -0.298, "standard_error": 0.081, "cells": 127, "mean_from_the_stack_with_no_layer": -0.029}, "r2SCAN": {"vacuum_step_hafnia_less_silica_eV": -0.465, "slab_gap_eV": 1.114, "highest_filled_state_shares": {"O": 0.96, "Si": 0.0, "Hf": 0.04, "Mg": 0.0, "V": 0.0}, "lowest_empty_state_shares": {"O": 0.23, "Si": 0.0, "Hf": 0.02, "Mg": 0.01, "V": 0.73}, "threshold_shift_V": -0.904, "largest_force_left_eV_per_angstrom": 0.059, "dopants": {"Mg": {"effective_coordination_number": 4.79, "oxygen_bond_angstrom": 2.047, "share_of_its_oxygens_on_Si": 0.21, "share_of_its_oxygens_on_Hf": 0.88}, "V": {"effective_coordination_number": 3.87, "oxygen_bond_angstrom": 1.738, "share_of_its_oxygens_on_Si": 0.12, "share_of_its_oxygens_on_Hf": 0.75}}, "Si_O_Si_bridges": 43, "oxygens_on_one_Si": 10, "O_O_bonds": 0}, "structure_from_the_learned_potentials": {"cell_angstrom": [10.5, 10.5, 28.0], "elements": "O O Si O O O O Si Si O O Si O O O Si O O Si Si Si O O Si O O O Si O O Si Si O O O O O Si Si O O O Si Si O O Si O O Si O O O O O O O O O Si O Si Si O O O O Si Si O O Si Hf O O O Hf Hf O O O Hf O Hf O Hf Hf O O Hf Hf O O O O Hf O O O O Hf Hf O Hf Hf O O O O O O O O O Hf Hf Hf Hf O O O O O Hf O O Hf O O O O Hf O O O Hf Hf O O O Hf O O O O Mg O O Mg Mg Mg O V Mg Mg O O O V O O O O", "tags": "1000101110101100011011011111001100111011010100010001010111100101000010001122121211112122222221222112121221121122111212221221111111121222112212211111111111111111111", "positions_angstrom": [[9.408, 2.59, 10.544], [0.514, 7.755, 7.819], [7.578, 5.099, 5.858], [5.448, 2.96, 7.212], [10.028, 10.469, 10.814], [6.96, 9.418, 5.641], [9.132, 7.957, 11.487], [8.44, 3.585, 11.466], [2.548, 0.601, 9.215], [1.35, 4.02, 5.274], [1.33, 9.259, 12.374], [0.034, 3.964, 6.258], [1.187, 1.502, 9.404], [3.336, 7.635, 10.427], [3.249, 5.728, 5.504], [6.077, 6.374, 8.112], [7.47, 6.648, 5.284], [9.778, 6.317, 9.461], [10.123, 1.273, 9.857], [3.808, 7.034, 6.268], [5.534, 3.006, 10.718], [6.978, 3.75, 10.745], [5.039, 7.69, 5.439], [8.796, 9.601, 11.466], [0.881, 6.542, 11.543], [7.559, 9.914, 10.422], [5.862, 1.408, 10.429], [3.599, 4.32, 12.82], [6.71, 7.757, 7.545], [0.316, 5.029, 7.449], [6.314, 0.032, 9.57], [5.837, 8.508, 13.398], [4.504, 6.445, 7.642], [2.979, 3.756, 7.345], [8.081, 2.908, 12.913], [2.93, 0.206, 10.73], [9.818, 8.208, 14.864], [4.164, 3.02, 8.169], [9.787, 6.508, 11.061], [8.469, 10.21, 12.928], [4.05, 3.232, 5.021], [1.899, 5.88, 9.293], [5.555, 2.891, 5.606], [2.189, 0.102, 12.142], [9.461, 0.794, 8.452], [3.743, 1.508, 8.577], [9.966, 0.881, 6.922], [5.183, 9.356, 9.583], [0.534, 10.145, 6.61], [2.902, 4.169, 5.754], [2.411, 9.718, 8.349], [5.86, 6.708, 9.719], [6.595, 4.036, 5.094], [4.661, 3.251, 12.11], [0.008, 2.388, 6.646], [5.336, 8.199, 11.904], [6.938, 4.756, 15.531], [3.273, 5.416, 11.673], [4.338, 4.925, 14.199], [0.559, 6.25, 8.46], [9.084, 4.483, 5.692], [4.946, 7.944, 10.372], [1.488, 8.949, 7.264], [4.641, 3.706, 9.552], [8.576, 0.774, 6.112], [6.12, 1.372, 5.431], [6.996, 5.216, 7.393], [7.029, 0.372, 6.367], [2.35, 6.393, 10.771], [2.605, 8.134, 6.378], [6.599, 0.377, 7.991], [6.583, 7.89, 5.92], [5.209, 3.576, 15.554], [7.459, 8.953, 15.672], [6.929, 5.311, 22.971], [2.01, 0.063, 21.165], [4.464, 7.069, 18.872], [3.121, 8.81, 21.447], [5.946, 10.12, 13.667], [9.787, 3.561, 20.966], [8.985, 0.109, 17.118], [2.505, 4.947, 17.587], [2.336, 1.646, 15.376], [9.877, 3.522, 18.875], [4.487, 1.813, 22.935], [1.126, 8.65, 14.227], [0.535, 0.059, 22.552], [4.54, 0.064, 20.971], [9.736, 1.812, 22.926], [3.124, 1.812, 21.456], [8.371, 5.31, 21.443], [9.734, 5.315, 22.922], [6.931, 8.806, 22.971], [3.014, 5.567, 19.35], [1.678, 1.811, 22.979], [5.786, 0.057, 22.556], [4.538, 3.56, 20.972], [8.776, 8.948, 19.194], [3.423, 1.622, 19.295], [7.257, 3.558, 21.164], [8.199, 7.034, 15.054], [5.784, 7.058, 22.549], [6.368, 2.966, 17.27], [5.785, 3.559, 22.557], [8.373, 1.81, 21.449], [3.504, 6.655, 17.012], [7.887, 6.877, 17.077], [2.008, 3.561, 21.166], [9.36, 5.454, 14.439], [5.73, 8.604, 18.446], [9.785, 7.059, 20.96], [7.257, 0.059, 21.162], [1.029, 5.277, 16.339], [6.993, 7.401, 13.587], [4.248, 10.411, 14.951], [0.532, 3.56, 22.554], [0.803, 5.064, 14.437], [3.121, 5.312, 21.449], [1.677, 5.313, 22.973], [9.789, 0.064, 20.964], [1.856, 6.763, 14.159], [4.535, 7.058, 20.965], [6.93, 1.807, 22.975], [2.586, 1.706, 17.598], [1.252, 3.3, 18.215], [1.227, 0.175, 18.003], [9.946, 0.026, 18.87], [8.826, 3.314, 17.141], [4.692, 8.314, 14.554], [5.729, 5.571, 18.44], [3.247, 8.742, 19.227], [0.532, 7.06, 22.546], [3.648, 3.499, 16.852], [2.004, 7.061, 21.154], [4.488, 8.808, 22.922], [8.371, 8.809, 21.441], [7.339, 4.999, 17.618], [1.313, 1.451, 12.529], [7.255, 7.06, 21.154], [1.679, 8.807, 22.971], [7.47, 8.963, 17.625], [9.736, 8.811, 22.917], [4.486, 5.313, 22.927], [0.267, 0.242, 14.648], [5.19, 1.844, 14.751], [7.073, 1.174, 13.381], [3.288, 0.074, 13.307], [8.664, 5.06, 19.173], [8.534, 3.613, 14.756], [4.75, 10.459, 18.96], [8.898, 10.108, 14.969], [7.772, 1.57, 15.39], [7.621, 1.719, 17.098], [3.614, 6.841, 15.059], [2.54, 9.234, 17.493], [6.644, 0.498, 17.864], [8.912, 1.773, 19.204], [10.488, 3.014, 14.647], [1.042, 1.709, 14.266], [2.471, 9.106, 15.573], [9.114, 5.099, 11.624], [2.162, 3.857, 13.426], [3.923, 0.213, 17.045]]}, "structure_after_r2SCAN": {"cell_angstrom": [10.5, 10.5, 28.0], "elements": "O O Si O O O O Si Si O O Si O O O Si O O Si Si Si O O Si O O O Si O O Si Si O O O O O Si Si O O O Si Si O O Si O O Si O O O O O O O O O Si O Si Si O O O O Si Si O O Si Hf O O O Hf Hf O O O Hf O Hf O Hf Hf O O Hf Hf O O O O Hf O O O O Hf Hf O Hf Hf O O O O O O O O O Hf Hf Hf Hf O O O O O Hf O O Hf O O O O Hf O O O Hf Hf O O O Hf O O O O Mg O O Mg Mg Mg O V Mg Mg O O O V O O O O", "tags": "1000101110101100011011011111001100111011010100010001010111100101000010001122121211112122222221222112121221121122111212221221111111121222112212211111111111111111111", "positions_angstrom": [[9.551, 2.518, 10.546], [0.514, 7.755, 7.819], [7.578, 5.099, 5.858], [5.448, 2.96, 7.212], [10.22, 10.359, 10.722], [6.96, 9.418, 5.641], [9.286, 7.866, 11.44], [8.575, 3.487, 11.466], [2.598, 0.576, 9.214], [1.35, 4.02, 5.274], [1.53, 9.023, 12.278], [0.034, 3.964, 6.258], [1.259, 1.485, 9.398], [3.476, 7.513, 10.526], [3.249, 5.728, 5.504], [6.077, 6.374, 8.112], [7.47, 6.648, 5.284], [9.822, 6.239, 9.487], [10.213, 1.209, 9.833], [3.808, 7.034, 6.268], [5.688, 2.896, 10.65], [7.131, 3.629, 10.718], [5.039, 7.69, 5.439], [9.006, 9.5, 11.41], [1.002, 6.392, 11.56], [7.726, 9.87, 10.419], [5.971, 1.306, 10.378], [3.884, 4.172, 12.781], [6.71, 7.757, 7.545], [0.316, 5.029, 7.449], [6.44, -0.064, 9.572], [6.248, 8.197, 13.378], [4.504, 6.445, 7.642], [2.979, 3.756, 7.345], [8.309, 2.751, 12.897], [3.09, 0.104, 10.665], [10.287, 7.855, 14.662], [4.164, 3.02, 8.169], [9.906, 6.395, 11.088], [8.812, 10.082, 12.896], [4.05, 3.232, 5.021], [1.944, 5.911, 9.26], [5.555, 2.891, 5.606], [2.471, -0.185, 12.098], [9.461, 0.794, 8.452], [3.743, 1.508, 8.577], [9.966, 0.881, 6.922], [5.341, 9.233, 9.668], [0.534, 10.145, 6.61], [2.902, 4.169, 5.754], [2.411, 9.718, 8.349], [5.935, 6.588, 9.716], [6.595, 4.036, 5.094], [4.865, 3.086, 12.051], [0.008, 2.388, 6.646], [5.584, 7.911, 11.943], [7.52, 4.463, 15.453], [3.373, 5.215, 11.63], [4.767, 4.737, 14.098], [0.559, 6.25, 8.46], [9.084, 4.483, 5.692], [5.084, 7.814, 10.435], [1.488, 8.949, 7.264], [4.75, 3.648, 9.541], [8.576, 0.774, 6.112], [6.12, 1.372, 5.431], [6.996, 5.216, 7.393], [7.029, 0.372, 6.367], [2.461, 6.262, 10.771], [2.605, 8.134, 6.378], [6.599, 0.377, 7.991], [6.583, 7.89, 5.92], [5.761, 3.348, 15.371], [7.987, 8.559, 15.61], [7.839, 4.825, 22.884], [2.92, -0.423, 21.078], [5.232, 6.631, 18.793], [4.031, 8.324, 21.36], [6.342, 9.816, 13.602], [10.697, 3.075, 20.879], [9.652, -0.339, 17.036], [3.172, 4.56, 17.559], [2.96, 1.212, 15.307], [10.616, 3.071, 18.797], [5.397, 1.327, 22.848], [1.6, 8.35, 14.142], [1.445, -0.426, 22.465], [5.45, -0.422, 20.884], [10.646, 1.327, 22.839], [4.034, 1.327, 21.369], [9.281, 4.824, 21.356], [10.644, 4.83, 22.835], [7.841, 8.32, 22.884], [3.857, 5.069, 19.275], [2.588, 1.325, 22.892], [6.696, -0.429, 22.469], [5.448, 3.074, 20.885], [9.581, 8.473, 19.099], [4.271, 1.166, 19.196], [8.166, 3.072, 21.077], [8.663, 6.687, 14.931], [6.694, 6.572, 22.462], [6.954, 2.555, 17.07], [6.695, 3.073, 22.47], [9.283, 1.324, 21.362], [4.159, 6.256, 16.96], [8.641, 6.485, 16.98], [2.917, 3.075, 21.078], [9.876, 5.098, 14.4], [6.524, 8.156, 18.416], [10.695, 6.574, 20.873], [8.167, -0.427, 21.074], [1.547, 4.968, 16.495], [7.414, 7.095, 13.485], [4.656, 10.106, 14.849], [1.442, 3.075, 22.467], [1.285, 4.763, 14.59], [4.031, 4.826, 21.362], [2.587, 4.827, 22.886], [10.699, -0.422, 20.877], [2.306, 6.439, 14.146], [5.445, 6.572, 20.878], [7.84, 1.321, 22.888], [3.344, 1.3, 17.568], [1.998, 2.847, 18.161], [1.987, -0.209, 17.968], [10.683, -0.415, 18.756], [9.422, 2.85, 17.117], [5.181, 8.014, 14.595], [6.48, 5.132, 18.32], [4.05, 8.303, 19.136], [1.442, 6.574, 22.459], [4.283, 3.148, 16.715], [2.914, 6.575, 21.067], [5.397, 8.323, 22.834], [9.281, 8.324, 21.354], [8.101, 4.626, 17.53], [1.718, 1.204, 12.598], [8.165, 6.574, 21.067], [2.589, 8.322, 22.884], [8.227, 8.537, 17.561], [10.646, 8.325, 22.83], [5.396, 4.827, 22.84], [0.769, -0.096, 14.658], [5.72, 1.617, 14.57], [7.393, 0.952, 13.409], [3.617, -0.434, 13.192], [9.44, 4.627, 19.088], [9.053, 3.259, 14.663], [5.536, 10.001, 18.868], [9.354, 9.787, 14.859], [8.348, 1.159, 15.29], [8.186, 1.352, 16.993], [4.072, 6.556, 15.029], [3.244, 8.802, 17.44], [7.343, 0.101, 17.839], [9.728, 1.32, 19.183], [11.001, 2.67, 14.773], [1.545, 1.377, 14.333], [2.942, 8.745, 15.534], [9.205, 5.008, 11.641], [2.564, 3.593, 13.508], [4.621, -0.224, 16.927]]}, "run_times": ["melt and quench of 2 cells with the learned potential PET-MAD, 64 runs (163 atoms): 3,228 to 6,364 s each on 4 vCPUs (AMD EPYC, Intel Xeon).", "r²SCAN relaxation, 128 runs (163 atoms): 107 to 753 s each on 16 vCPUs (AMD EPYC, Intel Xeon).", "HSE06 single point, 4 runs (163 atoms): 547 to 902 s each on 16 vCPUs (AMD EPYC, Intel Xeon)."]}